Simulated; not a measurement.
{"formula": "Ta11W", "space_group": "Cmmm", "property": "optical response and colour of a metal", "method": {"name": "r²SCAN", "program": "dft", "known_error": "In our tests on 21 metals, its reflectance near 633 nm missed the measured one by 4 percentage points in the median, but by 19 to 28 in copper, TiN and AuAl₂, and in an earlier test by 38 in VN."}, "notes": ["The spectrum is that of independent particles, without local fields or spin–orbit coupling. The free electrons' damping isn't calculated, but taken as 0.1 eV. The transitions between bands are smeared by 0.1 eV, and their lifetimes, which would smooth peaks and dips, are left out.", "A reflectance is a flat surface's at normal incidence, and the colour is that of its mirror reflection in daylight. They and ε are means over polarisations. The film is free-standing and has that mean ε, and the sunlight is AM1.5G. The sphere is far smaller than the wavelength, and a value for a range is a mean over photon energy. The dip is the lowest clear local minimum from 390 to 750 nm, and its place is only rough.", "The lowest plasmon is taken as the first energy at which ε₁ rises through zero with an ε₂ under 2, or under 5 if that zero is sharp. The strongest peak of energy loss can lie far higher. Over 8 eV ε₁ often grazes zero, so the plasmon can be many eV wide, and another zero could have counted. Its energy hasn't been tested against measurement."], "values": {"unscreened_plasma_energy_of_free_electrons_eV": 7.16, "least_unscreened_plasma_energy_over_polarisations_eV": 6.75, "polarisation_of_plasmon_and_onset": "along c", "lowest_plasmon_eV": 22.82, "interband_onset_eV": null, "reflectance_percent": {"450 nm": 43, "550 nm": 39, "633 nm": 47, "650 nm": 52}, "permittivity_at_633_nm": {"ε1": -2.7, "ε2": 8.2}, "dip_in_reflectance": {"wavelength_nm": 560, "reflectance_percent": 38}, "interband_ε2": {"0.5 eV": 54, "0.75 eV": 17, "1 eV": 9.5, "1.25 eV": 8.1, "1.5 eV": 7.5, "2 eV": 7.7, "3 eV": 16, "5 eV": 15}, "plasmonic_quality_−ε1/ε2_at_633_nm": 0.33, "colour_CIELAB": {"L*": 70, "a*": 6, "b*": -3, "C*": 7}, "sunlight_absorbed_by_an_opaque_piece_percent": 33, "daylight_through_a_10_nm_film_percent": 40, "width_of_hyperbolic_range_eV": 0.0, "absorption_of_a_small_sphere_in_water_um2_per_um3": {"400 to 700 nm": 18, "700 to 1350 nm": 4.4}, "mean_interband_ε2_from_800_to_2500_nm": 15}, "structure": {"cell": {"a": 4.652, "b": 13.973, "c": 6.588}, "sites": [["Ta", "2a", 0, 0, 0], ["Ta", "4i", 0, 0.3329, 0], ["Ta", "4j", 0, 0.331, 0.5], ["Ta", "4l", 0, 0.5, 0.2558], ["Ta", "8n", 0, 0.1636, 0.2526], ["W", "2d", 0, 0, 0.5]], "relaxed_in": "r²SCAN", "starting_structure": "a guess, made by putting other elements into another crystal's structure, and relaxing or resizing it with learned potentials"}, "ground_state": {"method": "r²SCAN", "program": "dft", "energy_above_hull_meV_per_atom": 14, "magnetic_order": "none"}, "notes_on_the_results": {"notes": ["The free electrons' plasma energy is 7.16 eV (6.8 along a, 6.8 along b and 7.9 along c). The plasmon is given for light polarised along c, where the crystal conducts best. That polarisation's ε₁ first rises through zero at 2.07 eV, but with an ε₂ of 9.4 that is too damped to count as a plasmon. The lowest zero that is sharp, or has little loss, is the plasmon at 22.82 eV.", "Up to 8 eV, the mean ε₂ of the transitions between bands has local peaks of 16 at 3.3 eV and 22 at 5.7 eV. For light polarised along c, the ε₂ of the transitions between bands is already over 1 at 0.3 eV, the lowest energy that is looked at, so no onset is given. A clear window, in which it stays under 1 just above the plasmon, is looked for only where the plasmon lies under 5 eV.", "Between 0.5 and 5 eV, a small sphere of it in water absorbs with its most prominent peak at 1.93 eV, where its cross-section for each volume is 26 μm² per μm³ and ε is −3.7 + 7.7i for the polarisation that absorbs most. The sphere's plasmon needs ε₁ near −3.5 and a small ε₂."]}, "run_times": {"this_property": ["r²SCAN single point with independent-particle optics (12 atoms, 320 k-points, 123 empty bands): 81 min on 4 vCPUs (AMD EPYC)."]}}